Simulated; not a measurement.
{"formula": "Sc2RhGa", "space_group": "P4/mmm", "property": "Bader charges", "method": {"name": "r²SCAN, with Bader's analysis of the density", "program": "our DFT code", "known_error": "In our tests on over 100 crystals, our DFT code's and VASP's mean charges of an element differed by 0.01 e in the median, and by about 0.3 e at most, in perchlorates, where our DFT code's match a calculation with all the electrons."}, "notes": ["A Bader charge is not an oxidation state: in a salt it's usually smaller, and in an alloy it also counts how the atoms share the space.", "Our own script averages the atoms' charges, and gives any maximum of the density on a bond between two like atoms of a non-metal or metalloid to those atoms.", "Electrons between the atoms, as in an electride, count as an atom's unless the density has a maximum there."], "caution": "The crystal's structure or ground state is in some doubt; see the notes after the results.", "values": {"mean_charges_e": {"Sc": 1.52, "Rh": -1.8, "Ga": -1.23}, "mean_basin_volumes_Å3": {"Sc": 11.0, "Rh": 25.7, "Ga": 22.7}}, "structure": {"cell": {"a": 4.602, "c": 3.322}, "sites": [["Sc", "2e", 0, 0.5, 0.5], ["Rh", "1a", 0, 0, 0], ["Ga", "1c", 0.5, 0.5, 0]], "relaxed_in": "r²SCAN", "starting_structure": "a calculated one from the Alexandria database"}, "ground_state": {"method": "r²SCAN", "program": "our DFT code", "energy_above_hull_meV_per_atom": 45, "magnetic_order": "none"}, "notes_on_the_results": {"notes": ["The remaining notes are on the crystal's structure and ground state.", "Another structure of this formula, one from Alexandria in space group P4/mmm too but with its atoms arranged differently, lies 21 meV per atom below the crystal."]}, "run_times": {"this_property": ["Our DFT code, r²SCAN single point with Bader charges (4 atoms, 2,800 k-points): 35 s on 4 vCPUs (Intel Xeon)."]}}